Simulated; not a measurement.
{"formula": "RbHg3Br7", "space_group": "C2/m", "property": "one free layer's structure and bands, and the energy to peel it off the crystal", "method": {"name": "r²SCAN+rVV10, with HSE06 for the gap that is marked so", "program": "dft", "known_error": "In our tests its exfoliation energies lay within the wide scatter of measurements for three crystals and 35% under the one measurement for a fourth, the gaps of 11 monolayers were on average a fifth narrower than tunnelling spectra give on a substrate (which itself narrows them), and the ionisation energies of three dichalcogenides were within 0.15 eV of the usual values on a substrate, so that with the narrow gaps their affinities came out 0.4 to 0.6 eV too large, while wide-gap BN's ionisation energy was 1.5 eV too small. Those tests were all without HSE06."}, "notes": ["Energies are for each Å² that the layer has in the crystal.", "Here k is in the reciprocal vectors of the layer's cell.", "The layer's other figures leave out spin–orbit coupling.", "The layer was relaxed with about 14 Å of vacuum between its images, keeping its symmetry, and wasn't tested for distortions or unstable vibrations.", "The space group and the ground state are the bulk crystal's, as are the sizes of the errors in the later notes, though their warnings about the method hold for the layer too.", "The remaining notes are on the crystal's structure and ground state.", "The gap of a halide in r²SCAN+rVV10 is typically 25 to 35% too narrow, by our tests."], "caution": "Some of these results are doubtful; see the notes after them.", "structure": {"free_layer": {"layer_group_in_its_standard_setting": "p112/m", "cell": {"a": 6.725, "b": 10.095, "gamma": 110.33}, "columns": ["element", "x", "y", "height_Å"], "atoms": [["Rb", 0.0, 0.0, 0.0], ["Hg", 0.5, 0.0, -2.937], ["Hg", 0.0, 0.5, 0.0], ["Hg", 0.5, 0.0, 2.937], ["Br", 0.2917, 0.1529, -3.168], ["Br", 0.7083, 0.8471, -3.168], ["Br", 0.2258, 0.3621, 0.0], ["Br", 0.5, 0.0, 0.0], ["Br", 0.7742, 0.6379, 0.0], ["Br", 0.2917, 0.1529, 3.168], ["Br", 0.7083, 0.8471, 3.168]], "relaxed_in": "r²SCAN+rVV10"}, "bulk_crystal": {"cell": {"a": 9.218, "b": 11.412, "c": 6.67, "beta": 95.72}, "sites": [["Rb", "2a", 0, 0, 0], ["Hg", "2b", 0, 0.5, 0], ["Hg", "4h", 0, 0.2627, 0.5], ["Br", "2c", 0, 0, 0.5], ["Br", "4i", 0.3432, 0, 0.2802], ["Br", "8j", 0.1615, 0.2838, 0.2221]], "relaxed_in": "r²SCAN+rVV10", "starting_structure": "a calculated one from the Alexandria database"}}, "values": {"exfoliation_energy_meV_per_Å2": null, "layer_band_gap_eV": null, "layer_spacing_in_the_crystal_Å": 5.71, "shortest_contact_between_layers_Å": 3.17}, "ground_state": {"method": "r²SCAN+rVV10", "program": "dft", "energy_above_hull_meV_per_atom": 24, "magnetic_order": "none"}, "notes_on_the_results": {"notes": ["The state of the free layer is in doubt, since its cell was still changing at our limit on its steps. So the relaxed layer's figures are unreliable, and none is given as a value. Its structure is given as its runs left it.", "The layer changes its shape when it's freed, with atoms moving by up to 0.5 Å.", "The layer's gap comes out indirect, with its valence top at k = (0.5, 0) and its conduction bottom at Γ, but by under 0.1 eV, too little for the method to settle.", "In HSE06, by the DFT code, at the same positions and without spin–orbit coupling, the layer's gap is 3.78 eV, direct or nearly so. The crystal's gap in HSE06 is 2.74 eV.", "In the DFT code's r²SCAN+rVV10, the layer's gap is 2.95 eV with spin–orbit coupling and 2.98 eV without.", "The shortest contact between the crystal's layers is Hg–Br, which may be partly a chemical bond, unlike those in the van der Waals crystals of our tests.", "The longer bonds between the layers would make the crystal count as three-dimensional if all were about 0.1 Å shorter, so calling it layered says little about how firmly the layers hold."]}, "run_times": {"this_property": ["r²SCAN+rVV10 single point, 4 runs (11 atoms): from 17 s (6 k-points, cell with vacuum) to 30 s (12 k-points, cell with vacuum) on 4 vCPUs (Intel Xeon), summing to 93 s.", "r²SCAN+rVV10 single point, 2 runs (11 atoms, 60 k-points): 6 to 9 s each on 16 vCPUs (Intel Xeon).", "r²SCAN+rVV10 relaxation in a fixed cell, 12 runs (11 atoms, 12 k-points, cell with vacuum): from 8 s (5 steps) to 31 s (7 steps) on 16 vCPUs, summing to 3.4 min.", "r²SCAN+rVV10 single point with band energies, 4 runs (11 atoms, cell with vacuum): from 10 s (10 k-points, bands at 15 k-points) to 22 s (12 k-points, bands at 32 k-points) on 16 vCPUs (Intel Xeon), summing to 59 s.", "HSE06 single point with band energies (11 atoms, 6 k-points, bands at 1 k-point, cell with vacuum): 9 s on 32 vCPUs (AMD EPYC).", "HSE06 single point with band energies (11 atoms, 24 k-points, bands at 3 k-points): 23 s on 16 vCPUs (Intel Xeon).", "r²SCAN+rVV10+SOC single point with band energies (11 atoms, 6 k-points, bands at 13 k-points, cell with vacuum): 27 s on 16 vCPUs (AMD EPYC).", "Together these used 98 vCPU-minutes."]}}